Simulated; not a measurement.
{"guest": "B", "face": "Mo(110)", "about": "B on the face and between the atoms under it. That bears on whether it gathers at the face of a growing film of Mo, or is buried in it. The face was cut from the crystal with a = 3.15 Å.", "coverage": "1 B atom in the cell, or 1.8 on each nm²", "method": "Plane-wave PAW DFT in VASP 6.6.1, with its usual datasets at 450 eV. rev-vdW-DF2 made the structures, from the proposals of the learned potential PET-MAD. RPBE, BEEF-vdW and r²SCAN+rVV10 are single points on those, with all lengths scaled to each one's own lattice. The face is an ideal one, in a small cell with no other defect, and energies are electronic unless they say otherwise. The slab is Mo48, 11.1 Å thick with its lowest 16 atoms held, in a cell of 0.56 nm² by 24.6 Å. Its k-mesh is 3×3 for structures and 5×5 for energies, which are extrapolated from a Gaussian smearing of 0.2 eV, and have a dipole correction. The slab's runs have no spin, and each state was tested for a magnet from one start in rev-vdW-DF2. Against rev-vdW-DF2's, lengths are +0.9% in RPBE, +0.6% in BEEF-vdW, +0.0% in r²SCAN+rVV10. A depth is measured from the surface that a ball of radius 4 Å traces as it rolls over the film's nuclei. An atom is on the face where that is negative, shallow down to 2.15 Å, and deep from there to 4.3 Å.", "search": "PET-MAD relaxed 55 starts of the atom, on the face and under it, and found 7 minima that leave the other atoms on their sites. DFT relaxed the lowest few of each zone. A zone's state is the lowest that ended there. Any structure in which whole planes of the film had slid was set aside, even if lower, since these values are for the unfaulted film. PET-MAD then tried 21 bands between near minima, and 48 pushes of the atom. A top is the highest saddle that DFT converged on the lowest route that was found between two states, and was followed down on both sides. A route may begin at any site on the face whose depth is less than −0.8 Å, since moves along the face are taken to be easier. A lower state or route may exist, and a hop this near the face needn't have the bulk's barrier. Last, as a test, each buried state with a film atom over 0.6 Å off its clean site was shaken at random, by about 0.08 Å an atom, and relaxed again. One such shake can miss an unstable state.", "known_errors": ["Our check against measurements, mostly quoted ones, had only lone atoms in pure metals, with no halogen and only two on a lattice site. It added the interstitials' zero-point energies. For the deepest H's energy against the enthalpy of solution in the bulk, in 14 cases (H), rev-vdW-DF2 was off by a mean 0.11 eV (24% of their mean size), and by 21% in the changes between them, which met our mark. The first figure is 42% in RPBE, 52% in BEEF-vdW and 23% in r²SCAN+rVV10. For the face's state against the deepest, beside the enthalpy of segregation, in 15 cases (C, S, Si and H), rev-vdW-DF2 was off by a mean 0.29 eV (23% of their mean size), and by 56% in the changes between them, which missed our mark. The first figure is 25% in RPBE, 25% in BEEF-vdW and 30% in r²SCAN+rVV10. Those on a lattice site were off by 0.70 eV (50%) and 0.75 eV (79%), against measurements that we had marked beforehand as weak.", "For the barriers against measured ones, most of which are of diffusion in the bulk and were set beside the inner hop's, in 15 cases (C, H, N and O), rev-vdW-DF2 was off by a mean 0.24 eV (18% of their mean size), and by 34% in the changes between them, which missed our mark. The first figure is 17% in RPBE, 19% in BEEF-vdW and 19% in r²SCAN+rVV10.", "In random samples, the differences between a case's states and tops moved by a mean 0.01 eV (1% of their mean size) and at most 0.10 eV, in 174 cases, with two more k-points each way in rev-vdW-DF2. Lone atoms' formation energies then moved by a mean 0.01 eV (1% of their mean size) and at most 0.14 eV, in 171 cases. The Bader charges' grid wasn't tested.", "Our DFT code, a second code with its own datasets, differed on the energies between states and tops by a mean 0.02 eV (1% of their mean size) and at most 0.14 eV, in 122 cases, and in r²SCAN+rVV10 by a mean 0.02 eV (1% of their mean size) and at most 0.15 eV, in 122 cases. It didn't repeat the formation energies.", "On lattice sites, a larger slab moved those differences in rev-vdW-DF2 by a mean 0.11 eV (13% of their mean size) and at most 0.53 eV, in 18 cases, and the formation energies by a mean 0.09 eV (5% of their mean size) and at most 0.59 eV, in 20 cases.", "Between the atoms, a larger slab moved those differences in rev-vdW-DF2 by a mean 0.08 eV (4% of their mean size) and at most 0.37 eV, in 9 cases, and the formation energies by a mean 0.05 eV (4% of their mean size) and at most 0.20 eV, in 9 cases.", "With three times the starts, on the same potential, 1 of 119 states and 1 of 15 tops were new or over 0.05 eV lower."], "states": {"on the face": {"formation_energy_eV": {"from": "BH3 less 3/2 H2, in the gas", "rev-vdW-DF2": -0.94, "RPBE": -0.73, "BEEF-vdW": -0.76, "r²SCAN+rVV10": -0.99, "range": "0.26 eV, 30% of their mean size", "signs": "agree"}, "in_rev-vdW-DF2": {"depth_Å": -1.6, "height_over_the_clean_face's_outermost_atoms_Å": 1.27, "nearest_neighbours_Å": {"Mo": [2.09, 2.09, 2.44, 2.44]}, "bader_charge_e": -0.62, "largest_move_of_a_film_atom_Å": 0.13, "strain_energy_of_the_film_without_its_guests_on_the_structures_mesh_eV": 0.21, "wavenumbers_cm-1": "233 534 551", "it_and_its_neighbours_Å": "B 0.00 0.00 1.27; Mo -1.36 0.96 0.00; Mo 1.36 -0.96 0.00; Mo 1.24 1.75 0.10; Mo -1.24 -1.75 0.10"}}, "shallow": {"formation_energy_eV": {"from": "BH3 less 3/2 H2, in the gas", "rev-vdW-DF2": -0.34, "RPBE": -0.16, "BEEF-vdW": -0.21, "r²SCAN+rVV10": -0.32, "range": "0.18 eV, 70% of their mean size", "signs": "agree"}, "energy_over_that_on_the_face_eV": {"rev-vdW-DF2": 0.61, "RPBE": 0.57, "BEEF-vdW": 0.55, "r²SCAN+rVV10": 0.67, "range": "0.12 eV, 20% of their mean size", "signs": "agree"}, "in_rev-vdW-DF2": {"depth_Å": 0.58, "height_over_the_clean_face's_outermost_atoms_Å": -0.73, "nearest_neighbours_Å": {"Mo": [2.01, 2.11, 2.19, 2.19, 2.26, 2.26]}, "bader_charge_e": -0.83, "largest_move_of_a_film_atom_Å": 0.86, "strain_energy_of_the_film_without_its_guests_on_the_structures_mesh_eV": 1.74, "wavenumbers_cm-1": "537 549 794", "it_and_its_neighbours_Å": "B 0.00 0.00 -0.73; Mo 0.83 1.17 0.68; Mo -0.83 -1.17 -2.28; Mo 0.56 -1.98 0.00; Mo -2.06 -0.13 0.00; Mo -0.73 1.66 -2.06; Mo 1.81 -0.13 -2.06"}}, "deep": {"formation_energy_eV": {"from": "BH3 less 3/2 H2, in the gas", "rev-vdW-DF2": 0.45, "RPBE": 0.59, "BEEF-vdW": 0.55, "r²SCAN+rVV10": 0.59, "range": "0.14 eV, 26% of their mean size", "signs": "agree"}, "energy_over_that_on_the_face_eV": {"rev-vdW-DF2": 1.39, "RPBE": 1.32, "BEEF-vdW": 1.31, "r²SCAN+rVV10": 1.59, "range": "0.28 eV, 20% of their mean size", "signs": "agree"}, "in_rev-vdW-DF2": {"depth_Å": 2.97, "height_over_the_clean_face's_outermost_atoms_Å": -3.19, "nearest_neighbours_Å": {"Mo": [2.01, 2.01, 2.19, 2.19, 2.2, 2.21]}, "bader_charge_e": -0.9, "largest_move_of_a_film_atom_Å": 0.56, "strain_energy_of_the_film_without_its_guests_on_the_structures_mesh_eV": 1.82, "wavenumbers_cm-1": "566 588 890", "it_and_its_neighbours_Å": "B 0.00 0.00 -3.19; Mo -0.84 -1.18 -4.58; Mo 0.79 1.11 -1.71; Mo 1.88 -0.04 -4.31; Mo -0.66 1.76 -4.31; Mo 0.62 -1.80 -2.07; Mo -1.90 -0.02 -2.07"}}}, "barriers": {"rates": "By transition-state theory for one atom, at kT/h over the highest in free energy of the top and the two states, with no tunnelling or count of equivalent paths. Only that atom vibrates, harmonically and as in rev-vdW-DF2, with modes under 50 cm⁻¹ raised to that. At a top it has the two modes across its own motion.", "°C": [200, 300, 400], "from the face to the shallow state": {"route": "PET-MAD's route has 2 saddles, of which DFT tried the highest 2. DFT tried the tops of 3 routes.", "inward": {"barrier_eV": {"rev-vdW-DF2": 1.04, "RPBE": 1.0, "BEEF-vdW": 1.02, "r²SCAN+rVV10": 1.24, "range": "0.24 eV, 22% of their mean size"}, "rev-vdW-DF2_zero_point_change_to_the_top_eV": -0.01, "rev-vdW-DF2_prefactor_at_300_°C_per_s": "5.2e+12", "log10_rate_constant_per_s": {"rev-vdW-DF2": [1.7, 3.7, 5.0], "RPBE": [2.1, 4.0, 5.3], "BEEF-vdW": [1.9, 3.8, 5.2], "r²SCAN+rVV10": [-0.4, 1.9, 3.5], "range": [2.5, 2.1, 1.8]}}, "outward": {"barrier_eV": {"rev-vdW-DF2": 0.44, "RPBE": 0.43, "BEEF-vdW": 0.48, "r²SCAN+rVV10": 0.57, "range": "0.14 eV, 29% of their mean size"}, "rev-vdW-DF2_zero_point_change_to_the_top_eV": -0.05, "rev-vdW-DF2_prefactor_at_300_°C_per_s": "1.0e+13", "log10_rate_constant_per_s": {"rev-vdW-DF2": [8.8, 9.6, 10.1], "RPBE": [8.8, 9.6, 10.1], "BEEF-vdW": [8.4, 9.2, 9.8], "r²SCAN+rVV10": [7.4, 8.4, 9.2], "range": [1.4, 1.2, 0.9]}}, "top_in_rev-vdW-DF2": {"depth_Å": -0.22, "height_over_the_clean_face's_outermost_atoms_Å": 0.13, "nearest_neighbours_Å": {"Mo": [2.09, 2.22, 2.24, 2.24, 2.37]}, "bader_charge_e": -0.73, "largest_move_of_a_film_atom_Å": 1.32, "strain_energy_of_the_film_without_its_guests_on_the_structures_mesh_eV": 2.5, "wavenumbers_cm-1": "496 621", "it_and_its_neighbours_Å": "B 0.00 0.00 0.13; Mo 1.57 -1.11 0.96; Mo -1.81 1.28 0.01; Mo 0.86 2.06 -0.04; Mo -1.66 -1.49 -0.04; Mo -0.46 0.33 -2.17"}, "minima_on_its_two_sides_in_rev-vdW-DF2": {"outer": {"is": "on the face", "depth_Å": -1.63, "eV_against_the_top_on_the_structures_mesh": -1.1}, "inner": {"is": "shallow", "depth_Å": 0.53, "eV_against_the_top_on_the_structures_mesh": -0.21}}}, "from the shallow state to the deep state": {"route": "PET-MAD's route has 4 saddles, of which DFT tried the highest 4. DFT tried the tops of 2 routes.", "inward": {"barrier_eV": {"rev-vdW-DF2": 1.71, "RPBE": 1.74, "BEEF-vdW": 1.73, "r²SCAN+rVV10": 1.98, "range": "0.27 eV, 15% of their mean size"}, "rev-vdW-DF2_zero_point_change_to_the_top_eV": -0.06, "rev-vdW-DF2_prefactor_at_300_°C_per_s": "1.6e+13", "log10_rate_constant_per_s": {"rev-vdW-DF2": [-4.4, -1.3, 0.9], "RPBE": [-4.8, -1.6, 0.7], "BEEF-vdW": [-4.6, -1.5, 0.8], "r²SCAN+rVV10": [-7.3, -3.7, -1.1], "range": [2.9, 2.4, 2.0]}}, "outward": {"barrier_eV": {"rev-vdW-DF2": 0.92, "RPBE": 0.99, "BEEF-vdW": 0.97, "r²SCAN+rVV10": 1.07, "range": "0.15 eV, 15% of their mean size"}, "rev-vdW-DF2_zero_point_change_to_the_top_eV": -0.07, "rev-vdW-DF2_prefactor_at_300_°C_per_s": "1.7e+13", "log10_rate_constant_per_s": {"rev-vdW-DF2": [4.1, 5.7, 6.9], "RPBE": [3.4, 5.2, 6.5], "BEEF-vdW": [3.6, 5.4, 6.6], "r²SCAN+rVV10": [2.6, 4.5, 5.9], "range": [1.5, 1.2, 1.0]}}, "top_in_rev-vdW-DF2": {"depth_Å": 2.57, "height_over_the_clean_face's_outermost_atoms_Å": -2.7, "nearest_neighbours_Å": {"Mo": [2.11, 2.21, 2.43, 2.43]}, "bader_charge_e": -0.73, "largest_move_of_a_film_atom_Å": 1.46, "strain_energy_of_the_film_without_its_guests_on_the_structures_mesh_eV": 3.09, "wavenumbers_cm-1": "234 649", "it_and_its_neighbours_Å": "B 0.00 0.00 -2.70; Mo 0.93 -0.65 -4.47; Mo -1.11 0.79 -0.95; Mo -0.47 -2.30 -2.10; Mo 2.02 1.21 -2.10"}, "minima_on_its_two_sides_in_rev-vdW-DF2": {"outer": {"is": "shallow", "depth_Å": 2.06, "eV_against_the_top_on_the_structures_mesh": -0.21}, "inner": {"is": "deep", "depth_Å": 2.95, "eV_against_the_top_on_the_structures_mesh": -0.29}}}}, "run_times": ["a search with the learned potential PET-MAD, 6 runs (48 to 49 atoms): 15 to 856 s each on 16 vCPUs (AMD EPYC, Intel Xeon).", "rev-vdW-DF2 single point on a slab in our DFT code, 6 runs (48 to 49 atoms): 71 to 144 s each on 16 vCPUs (AMD EPYC, Intel Xeon).", "r²SCAN+rVV10 single point on a slab in our DFT code, 6 runs (48 to 49 atoms): 253 to 369 s each on 16 vCPUs (AMD EPYC, Intel Xeon)."]}